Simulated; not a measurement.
{"formula": "BaMn2P2", "space_group": "I4/mmm", "property": "relaxed structure and ground state", "method": {"name": "PBE0", "program": "dft", "in_general": "The crystal is relaxed with density functional theory in a plane-wave PAW code, using PBE0, a hybrid functional with a quarter of exact exchange, with spin. DFT starts from a learned potential's guess (PET-MAD or PET-OMat) where that lies near the starting structure, and from the starting structure too where the guess goes far. A few collinear magnetic orders are tried wherever a moment survives, and the relaxation keeps the starting symmetry unless such an order lowers it. All this is at 0 K, for perfectly ordered crystals, without zero-point energy, spin–orbit coupling, a Hubbard U or long-range dispersion forces. Here r²SCAN relaxes each crystal first and searches its magnetic orders. PBE0 then relaxes it again on a coarser k-mesh, and its energy is corrected to the usual mesh by the change that r²SCAN shows between the two. In HSE06, where we tested it, that leaves an error of about 2 meV per atom in an insulator, and up to 20 in a metal. Where both functionals give a crystal no moments and a gap of over 0.15 eV, and r²SCAN shows that the coarser mesh displaces its structure, that is corrected in the same way."}, "values": {"volume_Å3_per_atom": 22.14, "density_g_per_cm3": 4.64, "formation_energy_eV_per_atom": -1.039, "band_gap_eV": 1.76, "least_direct_gap_eV": 2.02, "magnetic_order": "antiferromagnetic", "net_spin_moment_μB_per_formula_unit": 0.0, "largest_atomic_spin_moment_μB": 4.1}, "structure": {"cell": {"a": 4.097, "c": 13.19}, "sites": [["Ba", "2a", 0, 0, 0], ["Mn", "4d", 0, 0.5, 0.25], ["P", "4e", 0, 0, 0.3579]], "relaxed_in": "PBE0", "starting_structure": "a measured one from the Crystallography Open Database", "before_relaxation": {"space_group": "I4/mmm", "cell": {"a": 4.037, "c": 13.061}, "sites": [["Ba", "2a", 0, 0, 0], ["Mn", "4d", 0, 0.5, 0.25], ["P", "4e", 0, 0, 0.357]]}}, "measured": ["The calculation began from the structure of COD 7221162 (Zeitschrift fuer Naturforschung, Teil B. Anorganische Chemie, Organische Chemie (33,1978-41,1986) 35 141 1980)."], "notes_on_the_results": {"notes": ["Relaxed BaMn₂P₂: space group I4/mmm, 5 atoms in the primitive cell, 22.14 Å³ per atom, 4.64 g/cm³", "Neighbours: Ba has 8 P at 3.45 Å [BaP₈ cube]. Mn has 4 P at 2.49 Å and 4 Mn at 2.90 Å [MnP₄ tetrahedron]. P has 4 Mn at 2.49 Å and 4 Ba at 3.45 Å. The shortest Ba–Mn distance is 3.88 Å.", "Formation energy: −1.039 eV per atom, from bcc Ba (space group Im-3m), antiferromagnetic δ-Mn (space group Im-3m, not its usual form) and black P (space group Cmce; measured enthalpies usually start from red P or else from white P, which lies higher).", "Magnetism: antiferromagnetic, with no net moment. Spins are opposed in all of the Mn–Mn pairs at 2.90 Å and in none at 4.10 Å. The spins form alternating (101) layers, 2.0 Å apart. The moments within atomic spheres, whose radii are about 0.4 of each atom's shortest bond and so grow with it, are Mn ±4.10 μB. r²SCAN searched the magnetic orders from 23 collinear starts, and its best with opposed spins was then relaxed in PBE0, as were parallel spins. In PBE0 it lies 416 meV per Mn below them, give or take 50 on these k-meshes. So that difference isn't given as the energy between orders. In r²SCAN itself, the best order with opposed spins lies 507 meV per Mn below parallel spins. The parallel state has little or no gap there.", "r²SCAN had relaxed the crystal to 21.30 Å³ per atom.", "Band gap (PBE0): 1.76 eV, indirect, from a point near k = (0.04, 0.03, 0) to a point near k = (0, 0, 0.93). The least direct gap is 2.02 eV, at a point near k = (0, 0, 0.67). On this structure r²SCAN's gap is 0.57 eV, from a point near k = (0.04, 0.03, 0) to a point near k = (0, 0, 0.64), and its least direct gap is 0.75 eV. Here k is in the reciprocal axes of the conventional cell."]}, "run_times": {"this_calculation": ["The learned potential PET-OMat, first guess at the structure, which DFT may not use (5 atoms): 7 s on 4 vCPUs (AMD EPYC).", "r²SCAN single point, 30 runs: from 3 s (5 atoms, 400 k-points, light settings) to 15 s (5 atoms, 800 k-points, spin-polarised) on 4 vCPUs (AMD EPYC), summing to 3.3 min.", "r²SCAN single point, 7 runs (spin-polarised): from 5 s (20 atoms, 98 k-points, light settings) to 15 s (20 atoms, 128 k-points, light settings) on 16 vCPUs, summing to 58 s.", "r²SCAN relaxation, 4 runs (5 atoms, spin-polarised): from 8 s (200 k-points, 2 steps) to 15 s (400 k-points, 6 steps) on 4 vCPUs (AMD EPYC), summing to 48 s.", "r²SCAN relaxation, 8 runs (spin-polarised): from 4 s (10 atoms, 96 k-points, 2 steps) to 17 s (20 atoms, 72 k-points, 7 steps) on 16 vCPUs (AMD EPYC), summing to 82 s.", "PBE0 single point, 2 runs (5 atoms, spin-polarised): 15 s (75 k-points) and 20 s (147 k-points) on 16 vCPUs (AMD EPYC).", "PBE0 single point, 3 runs (5 atoms, 147 k-points, spin-polarised): 42 s to 1.9 min each on 16 vCPUs (AMD EPYC), summing to 3.3 min.", "PBE0 relaxation (5 atoms, 147 k-points, spin-polarised, 5 steps): 54 s on 16 vCPUs (AMD EPYC).", "PBE0 relaxation (5 atoms, 147 k-points, spin-polarised, 5 steps): 41 min on 16 vCPUs (AMD EPYC).", "r²SCAN single point with band energies, 4 runs (5 atoms, 400 k-points, spin-polarised): from 9 s (bands at 15 k-points) to 21 s (bands at 112 k-points) on 4 vCPUs (AMD EPYC), summing to 51 s.", "PBE0 single point with band energies, 2 runs (5 atoms, 75 k-points, bands at 2 k-points, spin-polarised): 28 s each on 16 vCPUs (AMD EPYC).", "Together these used 13 vCPU-hours."]}}